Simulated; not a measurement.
{"formula": "Ca2Pt3CuGa4", "space_group": "P-4m2", "property": "Bader charges", "method": {"name": "r²SCAN, with Bader's analysis of the density", "program": "our DFT code", "known_error": "In our tests on over 100 crystals, our DFT code's and VASP's mean charges of an element differed by 0.01 e in the median, and by about 0.3 e at most, in perchlorates, where our DFT code's match a calculation with all the electrons."}, "notes": ["Sites are numbered by element in the order of the structure's list, and are given only where an element's atoms differ by 0.05 e or more.", "A Bader charge is not an oxidation state: in a salt it's usually smaller, and in an alloy it also counts how the atoms share the space.", "Our own script averages the atoms' charges, and gives any maximum of the density on a bond between two like atoms of a non-metal or metalloid to those atoms.", "Electrons between the atoms, as in an electride, count as an atom's unless the density has a maximum there.", "The values leave out spin–orbit coupling."], "structure": {"cell": {"a": 4.218, "c": 10.414}, "sites": [["Ca", "2g", 0, 0.5, 0.2469], ["Pt", "1a", 0, 0, 0], ["Pt", "2g", 0, 0.5, 0.6357], ["Cu", "1b", 0.5, 0.5, 0], ["Ga", "1c", 0.5, 0.5, 0.5], ["Ga", "1d", 0, 0, 0.5], ["Ga", "2g", 0, 0.5, 0.874]], "relaxed_in": "r²SCAN", "starting_structure": "a calculated one from the Alexandria database"}, "values": {"mean_charges_e": {"Ca": 1.46, "Pt": -1.43, "Cu": -0.18, "Ga": 0.39}, "charges_of_unlike_sites_e": {"Pt1": -1.25, "Pt2": -1.53, "Ga1": 0.54, "Ga2": 0.53, "Ga3": 0.25}, "mean_basin_volumes_Å3": {"Ca": 13.7, "Pt": 26.8, "Cu": 16.1, "Ga": 15.4}}, "ground_state": {"method": "r²SCAN", "program": "our DFT code", "energy_above_hull_meV_per_atom": 13, "magnetic_order": "none"}, "run_times": {"this_property": ["Our DFT code, r²SCAN single point with Bader charges (10 atoms, 486 k-points): 30 s on 4 vCPUs (AMD EPYC)."]}}